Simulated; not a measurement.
{"material": "amorphous Hf₄₃La₃₈Ta₁₉ oxide", "family": "amorphous high-κ oxides", "design": {"base": "Hf", "second": "Ta", "second_percent": 19, "third": "La", "third_percent": 38, "fourth": null, "fourth_percent": 0, "nitrogen": 0}, "nominal_atomic_percent": {"Hf": 14.8, "La": 13.08, "O": 65.58, "Ta": 6.54}, "method": "The learned potential PET-MAD-S 1.6 cooled 6 melts of about 102 atoms (starting temperature 4400 to 4500 K) at 97 to 99 K/ps, with its pressure corrected to DFT's, to 45% of their starting temperature, and then to 300 K in a few ps. r²SCAN+rVV10 then relaxed each glass's atoms and volume at 0 K. Springs kept the hot anions from pairing. So fast a quench leaves more disorder than a real glass has, and the composition may really crystallise or unmix. VASP then calculated the cells in r²SCAN+rVV10 at one k-point, without spin. A cell counts as relaxed if no force is over 0.15 eV/Å. A learned potential proposes how the ions follow a strain or a field, and directions in which it slides are pinned. That can leave one cell's modulus a fifth too high. The moduli are Voigt's averages, an upper bound. Neighbours are counted within 1.32 times the cation's usual distance to its three nearest anions, and their means are over the cations. The mean bond length averages each kind of bond's median. The formation energy is from the elements' crystals and molecules, whose runs had their own cutoff and k-meshes, with no correction. The electrons' responses are plain r²SCAN's. The spectrum is of independent electrons on a finer mesh, with the empty bands raised by HSE06's shift. Tauc's line is fitted where α is 30,000 to 200,000 per cm, and no gap is given where it ends well below the cells' lowest transitions. The index is at 633 nm, from ε∞ in a finite field, with that spectrum's dispersion.", "check_against_measurements": {"summary": "Against measurements on dense films and bulk glasses of oxides and oxynitrides, this method's mean error, and its root-mean-square error in a change, were: density 1% low and 5% (45 cases); Young's modulus 18% low and 21% (29 cases); index 1% high and 3% (34 cases); dielectric constant κ 3% low and 37% (76 cases); Tauc gap 13% low and 23% (31 cases, and 1 with no value). Over amorphous materials of all sorts, they were 1% high and 2% for 50 bond lengths, and 1% high and 13% for 53 coordination numbers. No formation energy or thermal conductivity was compared.", "properties": {"density": {"bar": "met", "least_change_taken_as_resolved": "12%"}, "Young's modulus": {"bar": "missed, with an error in a change of 21% (23% among films), against a bar of 11% and 64% for predicting no change", "least_change_taken_as_resolved": "26%"}, "refractive index": {"bar": "missed, with an error in a change of 4.1% among films, against a bar of 3.5% and 19% for predicting no change", "least_change_taken_as_resolved": "7%"}, "dielectric constant κ": {"bar": "missed, with an error in a change of 37% (45% among films), against a bar of 15% and 90% for predicting no change", "least_change_taken_as_resolved": "57%"}, "Tauc gap": {"bar": "missed, with an error in a change of 23%, against a bar of 9% and 39% for predicting no change", "least_change_taken_as_resolved": "26%"}, "mean bond length": {"bar": "missed, with an error in a change of 2.7% among films, against a bar of 2% and 22% for predicting no change", "least_change_taken_as_resolved": "4%"}, "mean coordination number": {"bar": "missed, with an error in a change of 13% (15% among films), against a bar of 10% and 69% for predicting no change", "least_change_taken_as_resolved": "17%"}}}, "known_limit": "In the comparison with measurements, five of nine films with much La or Zr had a calculated κ of 1.6 to 1.8 times the measured one, though two of LaLuO₃ had a third too little. So a rise in κ that comes from adding either may not be real.", "density_g_per_cm3": {"mean": 7.942, "standard_error": 0.103, "cells": 6}, "youngs_modulus_gpa": {"mean": 111.685, "standard_error": 4.962, "cells": 6}, "refractive_index": {"mean": 2.086, "standard_error": 0.016, "cells": 4}, "static_dielectric_constant": {"mean": 21.006, "standard_error": 1.474, "cells": 4}, "tauc_gap_ev": {"mean": 5.121, "standard_error": 0.02, "cells": 4}, "mean_coordination": {"mean": 6.595, "standard_error": 0.059, "cells": 6}, "mean_bond_length_angstrom": {"mean": 2.255, "standard_error": 0.003, "cells": 6}, "formation_energy_ev_per_atom": {"mean": -3.643, "standard_error": 0.007, "cells": 6}, "reuss_lower_bound_on_youngs_modulus_gpa": 103.727, "neighbours": {"Hf": {"O": {"number": 6.156, "median_distance_angstrom": 2.089}}, "La": {"O": {"number": 7.525, "median_distance_angstrom": 2.517}}, "O": {"Hf": {"number": 1.385, "median_distance_angstrom": 2.089}, "La": {"number": 1.505, "median_distance_angstrom": 2.517}, "Ta": {"number": 0.572, "median_distance_angstrom": 1.968}}, "Ta": {"O": {"number": 5.725, "median_distance_angstrom": 1.968}}}, "spectrum": {"note": "Near and below the gap it includes the defect states that so fast a quench leaves.", "photon_energy_ev": [4.1, 4.6, 5.1, 5.6, 6.1, 6.6, 7.1, 7.6, 8.1], "epsilon_2": [0.0, 0.0, 0.038, 0.355, 1.299, 2.987, 4.413, 4.856, 4.831]}, "notes_on_the_results": {"remarks": ["HSE06's highest filled and lowest empty levels at Γ, which may be a defect's, lie 5.21, 4.86, 4.75, 4.79 eV apart in the cells. It puts the six levels on each side of the gap 1.09 eV further apart, on average, than r²SCAN does.", "Tauc's line is fitted to the cells' mean r²SCAN spectrum of independent electrons, raised by that much, where α is 30,000 to 200,000 cm⁻¹. α first reaches 10,000 cm⁻¹ at 5.25 eV and 100,000 cm⁻¹ at 5.95 eV.", "The cells' own indices are 2.057, 2.099, 2.124, 2.063, and those cells' mean density is 8.006 g/cm³."]}, "run_times": ["melt and quench on the learned potential PET-MAD-S 1.6 (with VASP's single points, to correct its pressure), 6 runs (101 to 102 atoms): 8,276 to 13,265 s each on 4 vCPUs (AMD EPYC).", "r²SCAN+rVV10 relaxation in VASP, 6 runs (101 to 102 atoms): 315 to 1,825 s each on 16 vCPUs (AMD EPYC, Intel Xeon).", "r²SCAN response to a field in VASP, 4 runs (101 to 102 atoms): 1,364 to 3,046 s each on 16 vCPUs (AMD EPYC, Intel Xeon).", "r²SCAN+rVV10 force constants in VASP, 4 runs (101 to 102 atoms): 785 to 1,381 s each on 16 vCPUs (AMD EPYC, Intel Xeon).", "r²SCAN+rVV10 elastic constants in VASP, 6 runs (101 to 102 atoms): 1,279 to 4,128 s each on 16 vCPUs (AMD EPYC, Intel Xeon).", "HSE06 levels in VASP, 4 runs (101 to 102 atoms): 295 to 554 s each on 16 vCPUs (AMD EPYC, Intel Xeon).", "r²SCAN optical spectrum in VASP, 4 runs (101 to 102 atoms): 1,078 to 1,317 s each on 16 vCPUs (Intel Xeon).", "r²SCAN response to a field in VASP (again, by damped steps, as the Born charges had missed their sum rule) (101 atoms): 3,427 s on 16 vCPUs (AMD EPYC)."]}